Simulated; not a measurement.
{"formula": "AcAsO", "space_group": "Cmcm", "property": "plasma frequency and Fermi velocity", "method": {"name": "r²SCAN", "program": "The DFT code and BoltzTraP2 26.3.1", "known_error": "In our tests on 28 metals, its plasma frequencies missed the measured ones by 13% in the median and were mostly too high, most of all in the magnets Fe and FeSn, at 1.7 and 2.6 times the measured."}, "notes": ["BoltzTraP2 interpolated the bands from 660 irreducible k-points. The sums over the Fermi surface are at 300 K, without spin–orbit coupling. The plasma frequency is Drude's, unscreened. All electrons are taken to have one mean free path λ, which isn't calculated. Correlations that make electrons heavier are left out."], "structure": {"cell": {"a": 4.307, "b": 14.428, "c": 4.285}, "sites": [["Ac", "4c", 0, 0.1634, 0.25], ["As", "4c", 0, 0.458, 0.25], ["O", "4c", 0, 0.7473, 0.25]], "relaxed_in": "r²SCAN", "starting_structure": "a calculated one from the Alexandria database"}, "values": {"plasma_frequency_eV": 3.52, "rms_fermi_velocity_1e5_m_per_s": 7.76, "resistivity_times_mean_free_path_1e-16_ohm_m2": 34.6, "lowest_plasma_frequency_eV": 0.35, "highest_plasma_frequency_eV": 5.58, "resistivity_times_mean_free_path_along_best_axis_1e-16_ohm_m2": 15.9, "resistivity_times_mean_free_path_along_worst_axis_1e-16_ohm_m2": null}, "ground_state": {"method": "r²SCAN", "program": "dft", "energy_above_hull_meV_per_atom": 0, "magnetic_order": "none"}, "notes_on_the_results": {"notes": ["The plasma frequency is 5.58 eV along c, 2.41 along a and 0.35 along b, with a root mean square of 3.52. On their own k-mesh, these sums have 0.17 states per eV and atom at the Fermi level.", "The resistivity times λ is 15.9 × 10⁻¹⁶ Ω m² along c, 43.0 along a and 2000 along b, with a harmonic mean of 34.6. A product of over 999 isn't given as a value, since it is only rough, and the k-mesh's noise can make it far too low."]}, "run_times": {"this_property": ["r²SCAN single point with band energies (6 atoms, 336 k-points, bands at 116 k-points): 59 s on 4 vCPUs (Intel Xeon).", "r²SCAN single point with band energies, 4 runs (6 atoms, 336 k-points): from 7 s (bands at 320 k-points) to 22 s (bands at 660 k-points) on 16 vCPUs (Intel Xeon), summing to 50 s.", "BoltzTraP2, band interpolation and Boltzmann transport, 3 runs (6 atoms, 2 bands): from 3 s (116 irreducible k-points) to 4 s (660 irreducible k-points) on 4 vCPUs (Intel Xeon), summing to 11 s.", "Together these used 18 vCPU-minutes."]}}